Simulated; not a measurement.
{"formula": "SiP", "space_group": "R3m", "property": "refractive index and optical absorption", "method": {"name": "r²SCAN+rVV10 by independent particles, moved to HSE06's gap, without excitons, local fields, phonons or spin–orbit coupling", "program": "dft", "known_error": "In our tests on 54 crystals with direct gaps over 1.2 eV, it missed the refractive index measured below the gap by 3% on average, while Abbe numbers were about a quarter too high, and absorption near the edge was often only half the measured."}, "notes": ["Local fields would lower the index and the absorption most for light polarised perpendicular to its layers. In our tests on four layered semiconductors, that index less the one within the layers was 0.2 to 0.6 too high, so a large birefringence may be half the real one, and a small one many times too small or of the wrong sign.", "Coordinates of k are in the reciprocal axes of the conventional cell."], "caution": "The crystal's structure or ground state is in some doubt; see the notes after the results.", "values": {"refractive_index_at_long_wavelengths": 3.0, "electronic_permittivity": 8.99, "refractive_index_at_589_nm": 3.28, "refractive_index_at_589_nm_by_polarisation": {"across c": 3.37, "along c": 3.12}, "birefringence_at_long_wavelengths": 0.231, "birefringence_at_589_nm": 0.248, "abbe_number": null, "onset_of_direct_absorption_at_1_per_μm_eV": 2.69, "onset_above_band_gap_eV": 1.81, "onset_of_direct_absorption_at_10_per_μm_eV": 2.96, "direct_absorption_at_589_nm_per_μm": 0, "efficiency_of_an_ideal_solar_cell_0.5_μm_thick_by_direct_absorption_percent": 2.0}, "structure": {"cell": {"a": 3.514, "c": 23.07}, "sites": [["Si", "3a", 0, 0, 0], ["Si", "3a", 0, 0, 0.1024], ["P", "3a", 0, 0, 0.29], ["P", "3a", 0, 0, 0.4791]], "relaxed_in": "r²SCAN+rVV10", "starting_structure": "a calculated one from the Alexandria database"}, "ground_state": {"method": "r²SCAN+rVV10", "program": "dft", "energy_above_hull_meV_per_atom": 0, "magnetic_order": "none"}, "notes_on_the_results": {"notes": ["Every transition is moved up by 0.48 eV, which makes the least direct gap 2.68 eV, as in HSE06. The band gap in HSE06 is 0.88 eV, and without phonons nothing is absorbed between the two.", "The transition across r²SCAN+rVV10's least direct gap, at a point near k = (0, 0.18, 1.39), is weak: its Kane energy 2|p|²/m is 0.49 eV, as a mean over polarisations (0.70 across c and 0.07 along c). The first transition at that point whose mean Kane energy is 1 eV or more lies 1.71 eV higher.", "The polarisations' onsets lie close together: their spread, from where one reaches 1 per μm to where all do, is 0.03 eV.", "Up to 10 eV, the mean ε₂, smoothed by 0.1 eV, has a peak of 29 at 5.4 eV.", "The mean index rises by 0.2992 from 656 to 486 nm, for an Abbe number of 7.6, which doesn't count, since the crystal absorbs at or near those wavelengths.", "Sunlight (AM1.5G) offers 52.1 mA/cm² above the band gap of 0.88 eV, of which a film 500 nm thick on a mirror, with no reflection at its front, absorbs 4.1 by direct transitions. With only the radiative loss of a perfect absorber with that gap, a film's efficiency would be 2.0%. With so indirect a gap a real film also absorbs with a phonon's help, as silicon does, and could be far more efficient.", "The onsets share the error of HSE06's gap. In our tests on 27 semiconductors to which it gave under 1 eV, HSE06 missed the measured gap by 0.2 eV on average.", "The remaining notes are on the crystal's structure and ground state.", "In r²SCAN+rVV10, a gap as narrow as this crystal's is often half the real one, or less."]}, "run_times": {"this_property": ["HSE06 single point with band energies (4 atoms, 256 k-points, bands at 3 k-points): 15 s on 16 vCPUs (AMD EPYC).", "r²SCAN+rVV10 single point with independent-particle optics (4 atoms, 400 k-points, 26 bands, k·p interpolation between the k-points): 18 s on 4 vCPUs (AMD EPYC).", "r²SCAN+rVV10 single point with independent-particle optics (4 atoms, 400 k-points, 1 k-point for the optics, 8 empty bands): 11 s on 4 vCPUs (AMD EPYC).", "Together these used 5.9 vCPU-minutes."]}}